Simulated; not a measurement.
{"formula": "Y4RuIn2", "space_group": "C2/m", "property": "optical response and colour of a metal", "method": {"name": "r²SCAN", "program": "dft", "known_error": "In our tests on 21 metals, its reflectance near 633 nm missed the measured one by 4 percentage points in the median, but by 19 to 28 in copper, TiN and AuAl₂, and in an earlier test by 38 in VN."}, "notes": ["The spectrum is that of independent particles, without local fields or spin–orbit coupling. The free electrons' damping isn't calculated, but taken as 0.1 eV. The transitions between bands are smeared by 0.1 eV, and their lifetimes, which would smooth peaks and dips, are left out.", "A reflectance is a flat surface's at normal incidence, and the colour is that of its mirror reflection in daylight. They and ε are means over polarisations. The film is free-standing and has that mean ε, and the sunlight is AM1.5G. The sphere is far smaller than the wavelength, and a value for a range is a mean over photon energy.", "The lowest plasmon is taken as the first energy at which ε₁ rises through zero with an ε₂ under 2, or under 5 if that zero is sharp. The strongest peak of energy loss can lie far higher. Over 8 eV ε₁ often grazes zero, so the plasmon can be many eV wide, and another zero could have counted. Its energy hasn't been tested against measurement."], "structure": {"cell": {"a": 11.268, "b": 4.705, "c": 8.707, "beta": 125.39}, "sites": [["Y", "4i", 0.0717, 0, 0.355], ["Y", "4i", 0.3304, 0, 0.9401], ["Ru", "2a", 0, 0, 0], ["In", "4i", 0.3446, 0, 0.3275]], "relaxed_in": "r²SCAN", "starting_structure": "a calculated one from the Alexandria database"}, "values": {"unscreened_plasma_energy_of_free_electrons_eV": 2.78, "least_unscreened_plasma_energy_over_polarisations_eV": 2.52, "polarisation_of_plasmon_and_onset": "in the direction in which the crystal conducts best", "lowest_plasmon_eV": 12.19, "interband_onset_eV": null, "reflectance_percent": {"450 nm": 50, "550 nm": 53, "633 nm": 53, "650 nm": 53}, "permittivity_at_633_nm": {"ε1": -1.8, "ε2": 17}, "interband_ε2": {"0.5 eV": 66, "0.75 eV": 43, "1 eV": 28, "1.25 eV": 21, "1.5 eV": 20, "2 eV": 17, "3 eV": 10, "5 eV": 7.4}, "plasmonic_quality_−ε1/ε2_at_633_nm": 0.1, "colour_CIELAB": {"L*": 77, "a*": 0, "b*": 2, "C*": 3}, "sunlight_absorbed_by_an_opaque_piece_percent": 45, "daylight_through_a_10_nm_film_percent": 29, "width_of_hyperbolic_range_eV": 0.0, "absorption_of_a_small_sphere_in_water_um2_per_um3": {"400 to 700 nm": 19, "700 to 1350 nm": 6.1}, "mean_interband_ε2_from_800_to_2500_nm": 33}, "ground_state": {"method": "r²SCAN", "program": "dft", "energy_above_hull_meV_per_atom": 48, "magnetic_order": "none"}, "notes_on_the_results": {"notes": ["The free electrons' plasma energy is 2.78 eV (3.1 nearly perpendicular to the bc plane, 2.7 at 7° from c and 2.5 along b). The plasmon is given for light polarised in the direction in which the crystal conducts best. With the transitions between bands, the lowest plasmon lies at 12.19 eV, where that polarisation's ε₁ rises through zero and ε₂, with the free electrons' part, is 0.42.", "For light polarised in the direction in which the crystal conducts best, the ε₂ of the transitions between bands is already over 1 at 0.3 eV, the lowest energy that is looked at, so no onset is given. A clear window, in which it stays under 1 just above the plasmon, is looked for only where the plasmon lies under 5 eV.", "At 633 nm, by axis, ε is −8.8 + 19i nearly perpendicular to the bc plane, 0.44 + 19i at 7° from c and 3.0 + 14i along b. Depending on the polarisation, the reflectance runs from 44 to 63%, a contrast of 19 points.", "The absorption of a small sphere of it in water has no strong, clear peak between 0.5 and 5 eV, but rises to 66 μm² per μm³ by 5 eV. The sphere's plasmon needs ε₁ near −3.5 and a small ε₂.", "From 1.05 eV to 2.79 eV, ε₁ is negative for one polarisation and positive for another, and that is the widest of several such stretches. But to count as hyperbolic it has to be larger in size than ε₂ in both, and no such range is 0.05 eV wide. Within that stretch it comes nearest at 1.33 eV, where ε is −9.4 + 24i at 55° from a and 7.0 + 18i at 20° from c."]}, "run_times": {"this_property": ["r²SCAN single point with independent-particle optics (7 atoms, 324 k-points, 121 bands, k·p interpolation between the k-points): 2.0 min on 4 vCPUs (AMD EPYC)."]}}